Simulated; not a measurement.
{"formula": "Ca3Al4Si2", "space_group": "C2/m", "property": "electric field gradients and quadrupole couplings", "method": {"name": "r²SCAN", "program": "dft", "known_error": "In our tests on 74 crystals, 83 quadrupole couplings of various elements lay typically 10% from the measured ones, and within 25% four times in five, though small ones can be far off."}, "notes": ["The gradients are for atoms at rest. Vzz is the tensor's principal value of largest size. A coupling is the size of eQVzz/h, for the isotope's tabulated quadrupole moment Q (Stone, IAEA, INDC(NDS)-0833, 2021). A site's number counts its element's sites in the structure's order."], "caution": "Some of these results are doubtful; see the notes after them.", "structure": {"cell": {"a": 11.571, "b": 4.256, "c": 8.617, "beta": 98.83}, "sites": [["Ca", "2a", 0, 0, 0], ["Ca", "4i", 0.3296, 0, 0.3388], ["Al", "4i", 0.0459, 0, 0.3766], ["Al", "4i", 0.2685, 0, 0.9327], ["Si", "4i", 0.3854, 0, 0.7194]], "relaxed_in": "r²SCAN", "starting_structure": "a calculated one from the Alexandria database"}, "values": {"sites": {"Ca1": {"Vzz_1e21_V_per_m2": -1.18, "asymmetry": 0.27, "isotope": "43Ca", "quadrupole_coupling_size_MHz": 1.17, "highest_NQR_line_MHz": 0.248}, "Ca2": {"Vzz_1e21_V_per_m2": 0.79, "asymmetry": 0.73, "isotope": "43Ca", "quadrupole_coupling_size_MHz": 0.776, "highest_NQR_line_MHz": 0.157}, "Al1": {"Vzz_1e21_V_per_m2": 1.37, "asymmetry": 0.79, "Vzz_axis": "at 86° to its shortest bond (to Si)", "isotope": "27Al", "quadrupole_coupling_size_MHz": 4.86, "highest_NQR_line_MHz": 1.33}, "Al2": {"Vzz_1e21_V_per_m2": 2.2, "asymmetry": 0.7, "Vzz_axis": "at 85° to its shortest bond (to Si)", "isotope": "27Al", "quadrupole_coupling_size_MHz": 7.8, "highest_NQR_line_MHz": 2.17}, "Si": {"Vzz_1e21_V_per_m2": -0.39, "asymmetry": 0.63}}}, "ground_state": {"method": "r²SCAN", "program": "dft", "energy_above_hull_meV_per_atom": 41, "magnetic_order": "none"}, "notes_on_the_results": {"notes": ["By Löwdin's projections, Al1's p orbital along the axis of Vzz holds 0.88 electrons, and the two across it 0.76 each on average; Al2's p orbital along the axis of Vzz holds 0.86 electrons, and the two across it 0.80 each on average. These counts move charge from anions to cations, so they compare only between sites with like neighbours, and to about 0.03 electron. In our tests an imbalance of under 0.2 electron followed the gradient poorly.", "At Ca1, Ca2 and Si, a coarser mesh of k-points may change the gradient by up to a quarter, or by 0.04 × 10²¹ V/m² where it is small.", "The remaining notes are on the crystal's structure and ground state.", "Another structure of this formula, one from Alexandria in space group P-62m, lies 19 meV per atom below the crystal."]}, "run_times": {"this_property": ["r²SCAN single point with electric field gradients, 2 runs (9 atoms): 5 s (960 k-points) and 9 s (1,920 k-points) on 16 vCPUs (AMD EPYC).", "r²SCAN single point (9 atoms, 480 k-points): 10 s on 16 vCPUs (Intel Xeon).", "Together these used 6.4 vCPU-minutes."]}}